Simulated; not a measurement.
{"formula": "C10H10Cl10Cu3N2", "space_group": "P-1", "property": "magnetic ordering temperature, exchange couplings and magnons", "method": {"name": "r²SCAN+rVV10 fit to collinear orders' energies, with a classical Monte Carlo", "program": "The DFT code and UppASD 6.0.2", "known_error": "Our tests had too few crystals with such spins to give its error."}, "notes": ["These values belong to the calculated collinear order, which may well not be the real one, and another order would have others.", "The couplings are from the energies of collinear orders, with the relaxed crystal held. 15 runs were made, in cells of up to 70 atoms. The k-meshes have 12 to 20 points. The order's distortion, which is averaged out of the structure, is left out of these runs too. It lowers the calculated order, so the model can understate that order's stability and its ordering temperature.", "This fit gave KCuF₃ five times its measured temperature, so with spins on Cu its temperatures may be far too high.", "The model leaves out anisotropy, which can hold a collinear order against a small gain.", "The Curie–Weiss temperature is much rougher than an ordering temperature, and can have the wrong sign where couplings compete.", "A coupling's neighbours are the number of such pairs that an atom of its first site has, on average.", "With the same couplings, quantum spins S would have mean-field and Curie–Weiss temperatures (S + 1)/S times as large as these classical ones.", "An element's sites are numbered as they come in the structure.", "The remaining notes are on the crystal's structure and ground state.", "r²SCAN binds monovalent Cu in halides too weakly against divalent Cu and the metal, by 0.3 to 0.5 eV for each Cu atom in our tests against measurement. So it makes the real CuCl, CuBr and CuI unstable, and halides with less Cu too stable.", "Without a U, the gap in r²SCAN+rVV10 of a compound with moments on an open d shell can be several times too narrow.", "r²SCAN+rVV10 can choose the wrong magnetic order, or give one to a crystal that really has none."], "caution": "The crystal's structure or ground state is in some doubt; see the notes after the results.", "structure": {"cell": {"a": 3.818, "b": 11.047, "c": 12.443, "alpha": 102.51, "beta": 93.87, "gamma": 98.7}, "sites": [["N", "2i", 0.3943, 0.2886, 0.5615], ["H", "2i", 0.0494, 0.8327, 0.2547], ["H", "2i", 0.0965, 0.1129, 0.549], ["H", "2i", 0.3134, 0.5332, 0.4217], ["H", "2i", 0.4494, 0.2631, 0.4805], ["H", "2i", 0.4349, 0.4621, 0.2254], ["Cu", "1a", 0, 0, 0], ["Cu", "2i", 0.2435, 0.8687, 0.752], ["C", "2i", 0.1145, 0.2356, 0.7115], ["C", "2i", 0.1916, 0.2039, 0.6037], ["C", "2i", 0.2518, 0.3561, 0.774], ["C", "2i", 0.4601, 0.443, 0.7285], ["C", "2i", 0.4733, 0.5946, 0.3801], ["Cl", "2i", 0.1106, 0.1928, 0.1204], ["Cl", "2i", 0.1368, 0.6745, 0.6403], ["Cl", "2i", 0.1544, 0.3966, 0.9077], ["Cl", "2i", 0.3831, 0.055, 0.3583], ["Cl", "2i", 0.3785, 0.0616, 0.8816]], "relaxed_in": "r²SCAN+rVV10", "starting_structure": "a measured one from the Crystallography Open Database"}, "values": {"curie_temperature_K": null, "mean_field_temperature_K": null, "curie_weiss_temperature_K": -5.0, "model_keeps_the_order": false, "magnon_bandwidth_meV": null, "mean_spins_with_what_they_induce_μB": {"Cu1": 1.0, "Cu2": 1.0}, "chief_couplings": [{"pair": "Cu1–Cu2", "distance_Å": 3.37, "neighbours": 2, "spins": "half opposed", "J_meV": 3.3}, {"pair": "Cu1–Cu2", "distance_Å": 3.94, "neighbours": 2, "spins": "half opposed", "J_meV": 0.02}, {"pair": "Cu1–Cu1", "distance_Å": 3.82, "neighbours": 2, "spins": "parallel", "J_meV": -0.01}, {"pair": "Cu2–Cu2", "distance_Å": 3.82, "neighbours": 2, "spins": "parallel", "J_meV": -0.07}, {"pair": "Cu2–Cu2", "distance_Å": 6.26, "neighbours": 1, "spins": "opposed", "J_meV": 0.04}, {"pair": "Cu2–Cu2", "distance_Å": 6.74, "neighbours": 1, "spins": "opposed", "J_meV": -8.4}, {"pair": "Cu2–Cu2", "distance_Å": 7.69, "neighbours": 1, "spins": "opposed", "J_meV": 0.02}, {"pair": "Cu2–Cu2", "distance_Å": 8.99, "neighbours": 1, "spins": "opposed", "J_meV": -0.11}]}, "ground_state": {"method": "r²SCAN+rVV10", "program": "dft", "energy_above_hull_meV_per_atom": 162, "magnetic_order": "ferrimagnetic", "kind_of_order_is_decided_in_this_method": false}, "notes_on_the_results": {"notes": ["They are fitted to E = −Σ J e·e over pairs of unit vectors, so a positive J favours parallel spins. There are 8 couplings, out to 9.0 Å, which take in those of longer bonds. The fit has no separate term for 2 bonds within that reach, the shortest at 6.02 Å, so their couplings are either missing or taken in by others. The fit misses the energies by 0.00 meV per spin, where those energies span 8.0 meV per spin.", "All of one atom's couplings add up to: Cu1 −0.02, Cu2 +8.27 meV. In such a sum each counts as positive where it favours this order. In the model, parallel spins lie 3.4 meV per spin above this order, with the structure held.", "Cooled in UppASD, the model ends in a spiral or canted state, 0.36 meV per spin below this order. That gain is 11.6% of the cooled state's energy. In that state the Cu1–Cu2 pairs at 3.37 Å that are opposed in this order have a mean cosine of +0.20, and the Cu1–Cu2 pairs at 3.37 Å that are parallel in this order have a mean cosine of +0.20.", "In a classical Monte Carlo (UppASD) the cooled state orders at 1.3 K, against 34 K in mean field. Since that state isn't the collinear order that was calculated, neither of its temperatures is given as a value. The order's stiffness depends on distant couplings, which stand in for all longer ones, so the Monte Carlo's figure is rough. In a ferrimagnet the Curie–Weiss temperature describes only the susceptibility far above the transition, and says little about the transition itself.", "The remaining notes are on the crystal's structure and ground state.", "The magnetic order is undecided, since the lowest states are too close to rank with confidence.", "In its magnetic order, a distortion shifts atoms by up to 0.01 Å, which is averaged out in the structure that is given."]}, "run_times": {"this_property": ["r²SCAN+rVV10 single point, 15 runs (spin-polarised): from 8 s (35 atoms, 20 k-points) to 53 s (70 atoms, 12 k-points) on 16 vCPUs, summing to 6.2 min.", "UppASD, classical Heisenberg Monte Carlo temperature scan with the model's ground state (3 spins and 11 couplings per cell, supercells of some thousands of spins): 21 s on 16 vCPUs (Intel Xeon).", "Together these used 1.8 vCPU-hours."]}}